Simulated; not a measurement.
{"formula": "Y3Mg3Cu2Ga", "space_group": "P-62m", "property": "relaxed structure and formation energy", "method": {"name": "r²SCAN", "program": "dft", "known_error": "On alloys and other crystals with few anions or none in our tests, it missed measured formation enthalpies by 0.05 eV per atom and volumes by 1.5% on average. Its competing phases and elements may have used any of our builds. Put on one zero, their energies agreed within 0.13 meV per atom in nine of ten, but about one magnetic run in fifty ended in another state."}, "notes": ["A learned potential took the relaxation's first steps, and DFT finished it. No distortion of lower symmetry was looked for, except any that an order of spins or orbitals brings, so the crystal may be unstable against one.", "The hull is built from a list of measured and predicted phases of these elements, in the same method. Most of those were relaxed by a learned potential and then loosely by DFT, which in a few left the potential's cell as it was.", "In our tests the cohesive energies of 22 transition metals missed by 0.4 eV per atom on average, and a compound carries its elements' errors in proportion.", "The states at the Fermi level are averaged over about 0.1 eV.", "The formation energy is relative to hcp Y (ferromagnetic in r²SCAN, unlike the real metal; the moments lower that metal by about 40 meV per Y atom), hcp Mg, fcc Cu and α-Ga.", "Our list of phases has no other structure of this formula, so none was compared."], "structure": {"cell": {"a": 7.451, "c": 4.095}, "sites": [["Y", "3f", 0.4166, 0, 0], ["Mg", "3g", 0.7533, 0, 0.5], ["Cu", "2d", "1/3", "2/3", 0.5], ["Ga", "1a", 0, 0, 0]], "relaxed_in": "r²SCAN", "before_relaxation": {"source": "a calculated one from the Open Quantum Materials Database", "space_group": "P-62m", "cell": {"a": 7.46, "c": 4.099}, "sites": [["Y", "3f", 0.4162, 0, 0], ["Mg", "3g", 0.7514, 0, 0.5], ["Cu", "2d", "1/3", "2/3", 0.5], ["Ga", "1a", 0, 0, 0]]}}, "values": {"formation_energy_eV_per_atom": -0.283, "energy_above_hull_meV_per_atom": 61, "cohesive_energy_eV_per_atom": 3.41, "band_gap_eV": 0.0, "states_at_fermi_level_per_eV_per_atom": 0.68, "unenhanced_sommerfeld_coefficient_mJ_per_K2_per_mol_of_atoms": 1.59, "density_g_per_cm3": 4.52, "volume_Å3_per_atom": 21.87, "magnetic_order": "none", "dimensions_of_bonding": 3, "is_polar": false, "nearest_neighbours_Å": {"Mg–Ga": 2.75, "Mg–Cu": 2.86, "Y–Cu": 3.03}, "neighbours": {"Y": "4 Cu at 3.03 Å, 1 Ga at 3.10 Å and 6 Mg (2 at 3.24 and 4 at 3.39 Å)", "Mg": "2 Ga at 2.75 Å, 2 Cu at 2.86 Å, 2 Mg at 3.18 Å and 6 Y (2 at 3.24 and 4 at 3.39 Å)", "Cu": "3 Mg at 2.86 Å and 6 Y at 3.03 Å", "Ga": "6 Mg at 2.75 Å and 3 Y at 3.10 Å"}, "shortest_distances_of_other_pairs_Å": {"Y–Y": 3.88}, "lowest_mixture_of_other_formulas": [{"formula": "Y3Mg3CuGa2", "space_group": "P-62m", "share_of_atoms": 0.5, "formation_energy_eV_per_atom": -0.483, "structure_is_from": "OQMD"}, {"formula": "Y2MgCu2", "space_group": "P4/mbm", "share_of_atoms": 0.318, "formation_energy_eV_per_atom": -0.232, "structure_is_from": "the Materials Project"}, {"formula": "Y5Mg13Cu5", "space_group": "Cmcm", "share_of_atoms": 0.182, "formation_energy_eV_per_atom": -0.157, "structure_is_from": "the Materials Project"}], "energy_above_that_mixture_meV_per_atom": 61}, "notes_on_the_results": {"notes": ["No lower state came from starting with parallel or opposed spins."]}, "run_times": {"relaxation_and_ground_state": ["The learned potential PET-MAD, first guess at the structure, which DFT may not use (9 atoms): 12 s on 4 vCPUs (AMD EPYC).", "r²SCAN single point, 10 runs (9 atoms): from 11 s (225 k-points, light settings) to 27 s (225 k-points, spin-polarised, light settings) on 4 vCPUs (AMD EPYC), summing to 3.0 min.", "r²SCAN single point, 4 runs (18 atoms, spin-polarised, light settings): from 16 s (5×5×5 k-mesh) to 34 s (162 k-points) on 16 vCPUs (AMD EPYC), summing to 1.7 min.", "r²SCAN relaxation (9 atoms, 225 k-points, 5 steps): 29 s on 4 vCPUs (AMD EPYC).", "r²SCAN relaxation (9 atoms, 588 k-points, 6 steps): 17 s on 16 vCPUs (AMD EPYC).", "r²SCAN single point with band energies (9 atoms, 270 k-points, bands at 120 k-points): 12 s on 16 vCPUs (AMD EPYC).", "Together these used 50 vCPU-minutes."]}}